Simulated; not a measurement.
{"formula": "Zr4InSnN2", "space_group": "P-6m2", "property": "plasma frequency and Fermi velocity", "method": {"name": "r²SCAN", "program": "The DFT code and BoltzTraP2 26.3.1", "known_error": "In our tests on 28 metals, its plasma frequencies missed the measured ones by 13% in the median and were mostly too high, most of all in the magnets Fe and FeSn, at 1.7 and 2.6 times the measured."}, "notes": ["BoltzTraP2 interpolated the bands from 132 irreducible k-points. The sums over the Fermi surface are at 300 K, without spin–orbit coupling. The plasma frequency is Drude's, unscreened. All electrons are taken to have one mean free path λ, which isn't calculated. Correlations that make electrons heavier are left out."], "structure": {"cell": {"a": 3.297, "c": 14.766}, "sites": [["Zr", "2g", 0, 0, 0.3379], ["Zr", "2h", "1/3", "2/3", 0.1679], ["In", "1a", 0, 0, 0], ["Sn", "1d", "1/3", "2/3", 0.5], ["N", "2i", "2/3", "1/3", 0.2508]], "relaxed_in": "r²SCAN", "starting_structure": "a calculated one from the Open Quantum Materials Database"}, "values": {"plasma_frequency_eV": 4.21, "rms_fermi_velocity_1e5_m_per_s": 5.24, "resistivity_times_mean_free_path_1e-16_ohm_m2": 15.9, "lowest_plasma_frequency_eV": 2.65, "highest_plasma_frequency_eV": 4.8, "resistivity_times_mean_free_path_along_best_axis_1e-16_ohm_m2": 12.9, "resistivity_times_mean_free_path_along_worst_axis_1e-16_ohm_m2": 29.2}, "ground_state": {"method": "r²SCAN", "program": "dft", "energy_above_hull_meV_per_atom": 43, "magnetic_order": "none"}, "notes_on_the_results": {"notes": ["The plasma frequency is 4.80 eV in the ab plane and 2.65 along c, with a root mean square of 4.21. On their own k-mesh, these sums have 0.43 states per eV and atom at the Fermi level.", "The resistivity times λ is 12.9 × 10⁻¹⁶ Ω m² in the ab plane and 29.2 along c, with a harmonic mean of 15.9."]}, "run_times": {"this_property": ["r²SCAN single point with band energies, 2 runs (8 atoms, 432 k-points): 19 s (bands at 72 k-points) and 25 s (bands at 132 k-points) on 4 vCPUs (AMD EPYC).", "r²SCAN single point with band energies (8 atoms, 432 k-points, bands at 320 k-points): 16 s on 16 vCPUs (AMD EPYC).", "BoltzTraP2, band interpolation and Boltzmann transport, 2 runs (8 atoms, 7 bands): 5 s (72 irreducible k-points) and 6 s (132 irreducible k-points) on 4 vCPUs (Intel Xeon).", "Together these used 7.9 vCPU-minutes."]}}